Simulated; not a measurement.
{"formula": "Cu3Au", "space_group": "Pm-3m", "property": "the elastic constants, and the bulk, shear and Young's moduli, in a hybrid", "method": {"name": "small strains in a hybrid, starting from the crystal as relaxed in r²SCAN0", "program": "dft", "run_in": "r²SCAN0", "in_general": "The crystal is strained slightly along each independent direction, in the hybrid that relaxed it and its own magnetic order. Each cell's atoms are relaxed on a coarse k-mesh, and r²SCAN's change of stress on a fine one corrects for that, except in a magnetic or correlated insulator, or where a strain nearly closes r²SCAN's gap. The moduli are Hill's means at 0 K. The DFT code relaxes the crystal and each strained cell's atoms, and gives the stresses. Our own scripts combine them and fit the constants.", "caveats": ["Those differ slightly, which adds to the error of any difference between the runs, and can by itself fail a check.", "It also exists as a random alloy. This is the ordered form, which has the same cubic axes."]}, "caution": "Some of these results are doubtful; see the notes after them.", "structure": {"cell": {"a": 3.743}, "sites": [["Cu", "3c", 0, 0.5, 0.5], ["Au", "1a", 0, 0, 0]], "relaxed_in": "r²SCAN0", "starting_structure": "a measured one from the Crystallography Open Database"}, "values": {"bulk_modulus_in_GPa": 147, "shear_modulus_in_GPa": null, "Young's_modulus_in_GPa": null}, "notes_on_the_results": {"notes": ["There are no reliable elastic constants in r²SCAN0. The stiffness against some strain depends too strongly on the k-mesh. With 686 k-points on the coarse mesh in place of 500, the bulk and shear moduli are 147 and 53.3 GPa, and single strains' stiffnesses move by up to 96%.", "A linear fit to the stresses all the same gives, in GPa, C₁₁ = 170, C₁₂ = 136, C₄₄ = 73.4 (atoms relaxed under strains of about 2%). Hill's mean of those gives a bulk modulus of 147 GPa and a shear modulus of 41.2 GPa. These numbers may be far off, and don't count as results.", "Of them, the bulk modulus does hold on both meshes."], "on_the_method": {"caveats": ["There are no reliable elastic constants in r²SCAN0. The stiffness against some strain depends too strongly on the k-mesh. With 686 k-points on the coarse mesh in place of 500, the bulk and shear moduli are 147 and 53.3 GPa, and single strains' stiffnesses move by up to 96%."]}}, "run_times": {"this_calculation": ["r²SCAN relaxation in a fixed cell for the elastic constants, 3 runs (4 atoms, 20×20×20 k-mesh, 1 step): 10 to 26 s each on 16 vCPUs, summing to 56 s.", "r²SCAN0 relaxation in a fixed cell for the elastic constants, 2 runs (4 atoms, 500 k-points, 1 step): 92 s to 2.0 min each on 16 vCPUs (AMD EPYC).", "r²SCAN single point for the elastic constants, 4 runs (4 atoms): from 6 s (500 k-points) to 7 s (686 k-points) on 4 vCPUs (AMD EPYC), summing to 27 s.", "r²SCAN single point for the elastic constants, 2 runs (4 atoms, 20×20×20 k-mesh): 17 to 19 s each on 16 vCPUs.", "r²SCAN0 single point for the elastic constants, 2 runs (4 atoms, 686 k-points): 98 s to 2.0 min each on 16 vCPUs (Intel Xeon).", "Together these used 2.3 vCPU-hours."]}}